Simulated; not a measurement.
{"formula": "Zr6AuBi", "space_group": "I4/mmm", "property": "magnetic ground state among collinear orders", "method": {"name": "r²SCAN", "program": "dft", "known_error": "On metals with no moment on V to Ni or in an f shell in our tests, it told rightly whether a magnet has a net moment or is an antiferromagnet in 4 of 7, gave moments to 7 of 18 that have no magnetic order, and made weak magnets' moments several times too large. Its competing phases and elements may have used any of our builds. Put on one zero, their energies agreed within 0.13 meV per atom in nine of ten, but about one magnetic run in fifty ended in another state."}, "notes": ["The moments are spins alone, and a site's is that within a sphere whose radius is about 0.4 of its atom's shortest bond.", "A label such as Zr1 counts that element's sites, in the structure's order.", "The values with spin–orbit coupling rest on a further run, with no atom moved and the spins started along c. All the others leave it out.", "r²SCAN can give a metal moments that are too large, or that the real one lacks, and can choose the wrong order."], "caution": "Some of these results are doubtful; see the notes after them.", "values": {"magnetic_order": "antiferromagnetic", "kind_of_order_is_decided_in_this_method": true, "net_moment_μB_per_formula_unit": 0.0, "site_moments_μB": {"Zr1": [0.5, -0.5]}, "with_spin_orbit": {"sizes_of_spin_moments_μB": {"Zr": {"from": 0.01, "to": 0.49}}}, "without_it_on_the_same_k_points": {"sizes_of_spin_moments_μB": {"Zr": {"from": 0.01, "to": 0.49}}}, "list_of_orders": [{"order": "the ground state's order (spins opposed in all of the Zr1–Zr1 pairs at 3.70 Å and none at 6.42 Å)", "energy_meV_per_magnetic_atom": -16.4}, {"order": "spins opposed in all of the Zr1–Zr1 pairs at 3.70 Å and all at 6.42 Å (0.4 μB on Zr)", "energy_meV_per_magnetic_atom": -4.5}, {"order": "parallel spins (0.1 μB on Zr)", "energy_meV_per_magnetic_atom": 0}]}, "structure": {"cell": {"a": 5.227, "c": 13.154}, "sites": [["Zr", "4e", 0, 0, 0.244], ["Zr", "8g", 0, 0.5, 0.1228], ["Au", "2a", 0, 0, 0], ["Bi", "2b", 0, 0, 0.5]], "relaxed_in": "r²SCAN", "starting_structure": "a calculated one from the Alexandria database"}, "ground_state": {"method": "r²SCAN", "program": "dft", "energy_above_hull_meV_per_atom": 115}, "notes_on_the_results": {"notes": ["By their coarse meshes of k-points, the list's energies can be several meV off.", "Another structure of this formula, one from Alexandria in space group Pm-3, lies 96 meV per atom below the crystal.", "Spins are opposed in all of the Zr1–Zr1 pairs at 3.70 Å and in none at 5.23 Å. The spins form alternating (100) layers, 2.6 Å apart.", "This is the lowest state found from 19 collinear starts. The list's distances and energies, per magnetic atom, are from rougher runs with fewer k-points, on one structure close to the final one. With the two compared states relaxed and with the full k-points, this state lies 10.2 meV per magnetic atom below the state without moments. The atoms that count as magnetic here are 1/3 of the Zr."]}}